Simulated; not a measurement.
{"material": "amorphous SiO₂/largely crystalline HfO₂ with an oxide layer of 75% Sm and 25% Ga", "family": "dipole layers between amorphous silica and largely crystalline hafnia", "design": {"dopant": "Sm", "codopant": "Ga", "share": 25}, "added_cations_1e14_per_cm2": {"Ga": 1.81, "Sm": 5.44}, "method": "Learned potentials made this structure. NEP89 quenched the two films, and PET-MAD relaxed them, and then, with every mass set to 25 u, melted the middle of the stack at 5000 K, held it at 3200 K for 4.5 ps, cooled it to 1400 K in 9 ps and then to 100 K, and relaxed it. r²SCAN in our DFT code at 500 eV (PAW, Γ point, dipole correction) then relaxed it for up to 12 steps, towards 0.12 eV/Å. Atoms tagged 0 stayed where the potentials put them, and those tagged 2 moved as one body. The undoped stacks' and crystalline oxides' values were calculated beforehand in our DFT code, with the same PAW files. A threshold shift is the vacuum step of a blank, which is the same stack with a layer of HfO₂, less this stack's. The learned potential is poor for open 4f shells, so it melted Y in place of Sm, and only the DFT relaxation tells the two apart. There Sm is trivalent, with its 4f electrons held in the core, so their levels are left out of the gap.", "check_against_measurements": "This method missed its check: for six elements, differences between mean shifts were 0.32 V off, where 0.25 was allowed and predicting no change gives 0.44. That supports a large change's direction, and not its size. The other quantities are unchecked. No measured shift was compared for Ga. No measured shift was compared for Sm.", "limits": "There is no silicon channel, gate metal or fixed charge, and the layer was put at the interface by hand. The potentials have no explicit long-range electrostatics. PET-MAD's energies favour large dipoles more than r²SCAN's do, so it probably exaggerates differences between layers. The slab's free faces can set its gap. The melt's height is fixed by an assumed volume for each oxide, which the added thickness mostly repeats.", "note": "This is one small glass. Its step scatters from glass to glass by 0.6 to 1.2 V, depending on the layer, so only the mean of many is a prediction. A state's shares are as our DFT code divides it among the atoms, and another division would give other shares.", "caution": "Some of these results are doubtful; see the notes after them.", "zero_of_the_shifts": "The blank only adds HfO₂ to HfO₂, which should shift nothing, yet its vacuum step lies 0.26 ± 0.05 V from that of the stack with no layer, for an unknown cause. So the zero of these shifts is unsure by about that much, and those from the blank were mostly more negative than the measured ones.", "threshold_shift_of_all_cells_V": {"mean": -0.354, "standard_error": 0.072, "cells": 126, "mean_from_the_stack_with_no_layer": -0.102}, "r2SCAN": {"vacuum_step_hafnia_less_silica_eV": -1.695, "slab_gap_eV": 4.084, "highest_filled_state_shares": {"O": 0.95, "Si": 0.01, "Hf": 0.03, "Sm": 0.01, "Ga": 0.0}, "lowest_empty_state_shares": {"O": 0.58, "Si": 0.24, "Hf": 0.08, "Sm": 0.06, "Ga": 0.04}, "threshold_shift_V": 0.465, "largest_force_left_eV_per_angstrom": 0.258, "dopants": {"Ga": {"effective_coordination_number": 4.26, "oxygen_bond_angstrom": 1.863, "share_of_its_oxygens_on_Si": 0.44, "share_of_its_oxygens_on_Hf": 0.44}, "Sm": {"effective_coordination_number": 5.13, "oxygen_bond_angstrom": 2.334, "share_of_its_oxygens_on_Si": 0.56, "share_of_its_oxygens_on_Hf": 0.56}}, "Si_O_Si_bridges": 39, "oxygens_on_one_Si": 17, "O_O_bonds": 0}, "structure_from_the_learned_potentials": {"cell_angstrom": [10.5, 10.5, 29.0], "elements": "O Si O O Si Si O O O O O Si O Si O Si O O Si O O O O Si Si O Si O Si O Si O O O Si Si O O Si O O O Si O Si O Si Si Si O O O Si Si O O O Si O O O O O O O Si O O O O O O O O O Hf Hf O O O O O O O O Hf O O O O O O O Hf O O O O O O Hf Hf O O O O Hf O Hf Hf O O O Hf Hf O O O O Hf O O O Hf O Hf O O O Hf Hf Hf O Hf O Hf O Hf Hf Hf Hf O O Hf Sm O Sm Ga Sm O O Ga O O O Sm O Sm O O O O Sm O", "tags": "10000011001001100010110110111100101010111001000100110000111000100000101021221112222212211222121221111221111112211112122111212222222222111122111111111111111111111111", "positions_angstrom": [[8.922, 9.366, 9.673], [5.124, 1.172, 6.247], [5.323, 3.706, 8.585], [8.865, 1.651, 5.95], [7.66, 2.62, 6.469], [10.136, 1.412, 6.92], [7.519, 3.454, 13.275], [1.142, 3.101, 10.098], [8.237, 4.099, 6.216], [4.528, 6.225, 8.591], [7.017, 7.204, 14.176], [8.641, 9.618, 8.077], [7.549, 8.554, 5.225], [0.007, 8.747, 13.313], [1.292, 9.161, 14.181], [0.167, 6.698, 8.611], [8.772, 8.165, 7.375], [3.753, 8.69, 9.052], [2.744, 9.952, 9.476], [9.89, 0.076, 7.798], [8.296, 1.815, 15.325], [5.961, 2.862, 15.496], [0.75, 8.021, 7.815], [5.413, 7.395, 13.952], [10.25, 10.019, 10.451], [2.434, 0.303, 8.111], [6.084, 6.647, 11.067], [5.222, 7.141, 12.286], [2.169, 3.954, 10.956], [3.362, 4.446, 10.011], [5.025, 7.752, 8.636], [9.002, 6.321, 5.406], [5.976, 1.882, 10.341], [10.246, 2.674, 7.949], [7.049, 2.343, 14.358], [6.013, 2.256, 8.782], [6.434, 1.029, 13.57], [3.163, 4.462, 7.188], [10.169, 2.6, 9.633], [1.437, 5.202, 11.658], [6.136, 7.701, 9.866], [3.552, 1.296, 5.867], [1.809, 5.321, 6.885], [1.057, 1.526, 16.327], [9.44, 5.14, 6.435], [1.423, 5.681, 8.438], [2.34, 0.419, 6.501], [0.121, 6.159, 11.676], [8.935, 7.883, 5.766], [7.305, 10.165, 7.352], [3.486, 0.226, 10.653], [9.303, 5.489, 12.246], [4.047, 4.688, 8.58], [1.264, 8.144, 6.266], [5.156, 1.198, 7.885], [0.493, 4.634, 6.165], [6.768, 5.272, 11.008], [2.586, 2.794, 13.747], [10.094, 1.105, 10.256], [9.471, 5.82, 7.912], [0.996, 1.225, 6.095], [10.416, 8.448, 5.362], [0.56, 7.268, 12.802], [2.024, 6.709, 6.019], [6.22, 2.295, 5.757], [6.49, 9.203, 6.304], [7.465, 2.416, 8.073], [5.609, 8.139, 7.16], [10.407, 6.868, 10.202], [2.268, 9.375, 5.978], [8.992, 3.457, 10.286], [5.518, 10.246, 5.57], [4.444, 5.134, 23.725], [3.103, 5.4, 19.564], [6.929, 10.382, 21.957], [8.404, 3.383, 23.344], [9.609, 6.858, 19.594], [5.558, 8.767, 20.127], [3.576, 3.76, 14.577], [1.679, 3.38, 21.958], [4.446, 8.632, 23.721], [6.926, 3.384, 21.962], [9.651, 3.391, 21.757], [4.447, 1.632, 23.722], [10.47, 1.68, 19.943], [5.814, 5.134, 22.252], [4.404, 10.385, 21.764], [8.425, 6.589, 17.868], [2.76, 5.46, 16.595], [1.679, 6.879, 21.96], [2.004, 1.628, 23.772], [9.699, 1.635, 23.71], [8.049, 0.252, 18.497], [0.565, 5.13, 22.243], [3.112, 8.569, 19.342], [7.258, 8.634, 23.773], [2.003, 5.127, 23.773], [0.369, 5.067, 20.066], [2.693, 3.265, 18.209], [5.496, 1.76, 19.811], [1.53, 1.579, 18.322], [0.568, 8.629, 22.241], [4.4, 6.885, 21.766], [5.582, 5.098, 20.122], [7.533, 8.626, 16.444], [2.927, 1.559, 19.99], [4.171, 10.482, 19.463], [0.152, 3.574, 17.905], [4.739, 4.628, 15.882], [0.569, 1.629, 22.24], [7.259, 1.632, 23.772], [8.323, 5.241, 19.967], [0.339, 8.534, 20.166], [9.579, 10.203, 19.649], [4.146, 3.367, 19.628], [2.004, 8.631, 23.772], [5.747, 7.0, 18.261], [6.928, 6.882, 21.962], [1.681, 10.38, 21.955], [1.663, 5.045, 18.221], [3.159, 1.274, 13.884], [5.242, 3.855, 17.864], [9.697, 5.135, 23.718], [9.483, 3.566, 19.626], [9.699, 8.631, 23.713], [8.405, 6.881, 23.345], [4.399, 3.388, 21.767], [9.651, 6.884, 21.756], [7.257, 5.132, 23.775], [3.149, 3.379, 23.351], [8.405, 10.381, 23.342], [5.816, 1.632, 22.25], [9.654, 10.383, 21.756], [3.151, 10.379, 23.348], [8.358, 8.505, 19.708], [6.898, 5.2, 18.431], [3.052, 0.374, 17.747], [4.373, 6.994, 19.707], [3.151, 6.879, 23.351], [5.817, 8.633, 22.25], [6.887, 8.85, 18.34], [7.927, 3.327, 18.365], [10.056, 9.642, 12.03], [8.272, 6.721, 15.791], [2.416, 10.436, 15.566], [0.534, 10.165, 18.289], [6.59, 1.794, 17.639], [1.556, 8.574, 18.311], [7.279, 9.605, 14.51], [4.495, 6.346, 14.747], [2.13, 8.439, 16.55], [8.157, 4.191, 11.715], [0.677, 6.881, 18.192], [10.057, 5.788, 15.552], [1.243, 9.514, 10.023], [10.188, 3.084, 15.641], [2.952, 3.057, 12.107], [4.674, 1.305, 11.963], [1.047, 3.133, 14.024], [5.161, 8.962, 14.222], [6.794, 5.375, 16.272], [9.232, 8.57, 14.299], [1.586, 6.856, 15.256], [5.548, 10.292, 17.921]]}, "structure_after_r2SCAN": {"cell_angstrom": [10.5, 10.5, 29.0], "elements": "O Si O O Si Si O O O O O Si O Si O Si O O Si O O O O Si Si O Si O Si O Si O O O Si Si O O Si O O O Si O Si O Si Si Si O O O Si Si O O O Si O O O O O O O Si O O O O O O O O O Hf Hf O O O O O O O O Hf O O O O O O O Hf O O O O O O Hf Hf O O O O Hf O Hf Hf O O O Hf Hf O O O O Hf O O O Hf O Hf O O O Hf Hf Hf O Hf O Hf O Hf Hf Hf Hf O O Hf Sm O Sm Ga Sm O O Ga O O O Sm O Sm O O O O Sm O", "tags": "10000011001001100010110110111100101010111001000100110000111000100000101021221112222212211222121221111221111112211112122111212222222222111122111111111111111111111111", "positions_angstrom": [[8.868, 9.422, 9.679], [5.124, 1.172, 6.247], [5.323, 3.706, 8.585], [8.865, 1.651, 5.95], [7.66, 2.62, 6.469], [10.136, 1.412, 6.92], [8.227, 3.719, 13.391], [1.239, 3.056, 10.052], [8.237, 4.099, 6.216], [4.528, 6.225, 8.591], [7.22, 7.71, 13.822], [8.641, 9.618, 8.077], [7.549, 8.554, 5.225], [0.247, 8.967, 13.146], [1.574, 9.59, 13.762], [0.167, 6.698, 8.611], [8.772, 8.165, 7.375], [3.753, 8.69, 9.052], [2.713, 9.942, 9.47], [9.89, 0.076, 7.798], [8.22, 1.969, 15.314], [6.096, 3.433, 15.108], [0.75, 8.021, 7.815], [5.62, 7.926, 13.593], [10.196, 10.118, 10.397], [2.434, 0.303, 8.111], [6.204, 6.688, 10.969], [5.276, 7.244, 12.103], [2.185, 4.01, 10.899], [3.36, 4.56, 9.993], [5.025, 7.752, 8.636], [9.002, 6.321, 5.406], [6.013, 1.839, 10.317], [10.246, 2.674, 7.949], [7.241, 2.713, 14.201], [6.013, 2.256, 8.782], [6.7, 1.518, 13.27], [3.163, 4.462, 7.188], [10.226, 2.676, 9.613], [1.402, 5.256, 11.556], [6.255, 7.697, 9.738], [3.552, 1.296, 5.867], [1.809, 5.321, 6.885], [1.024, 2.086, 16.161], [9.44, 5.14, 6.435], [1.423, 5.681, 8.438], [2.34, 0.419, 6.501], [0.23, 6.356, 11.625], [8.935, 7.883, 5.766], [7.305, 10.165, 7.352], [3.411, 0.2, 10.665], [9.369, 5.877, 12.276], [4.047, 4.688, 8.58], [1.264, 8.144, 6.266], [5.156, 1.198, 7.885], [0.493, 4.634, 6.165], [6.877, 5.308, 11.051], [2.847, 3.304, 13.661], [10.008, 1.202, 10.245], [9.471, 5.82, 7.912], [0.996, 1.225, 6.095], [10.416, 8.448, 5.362], [0.838, 7.519, 12.606], [2.024, 6.709, 6.019], [6.22, 2.295, 5.757], [6.49, 9.203, 6.304], [7.465, 2.416, 8.073], [5.609, 8.139, 7.16], [10.412, 6.992, 10.159], [2.268, 9.375, 5.978], [9.179, 3.683, 10.273], [5.518, 10.246, 5.57], [4.64, 5.675, 23.376], [3.301, 5.903, 19.316], [7.125, 10.924, 21.608], [8.6, 3.924, 22.995], [9.81, 7.379, 19.244], [5.762, 9.268, 19.79], [3.746, 4.513, 14.227], [1.875, 3.921, 21.609], [4.643, 9.173, 23.372], [7.122, 3.925, 21.612], [9.847, 3.933, 21.408], [4.643, 2.174, 23.372], [10.633, 2.201, 19.611], [6.01, 5.675, 21.902], [4.6, 10.926, 21.415], [8.667, 7.073, 17.506], [3.135, 5.985, 16.442], [1.875, 7.421, 21.611], [2.2, 2.169, 23.422], [9.895, 2.176, 23.361], [8.214, 0.738, 18.192], [0.762, 5.672, 21.894], [3.309, 9.085, 19.04], [7.454, 9.175, 23.423], [2.2, 5.669, 23.424], [0.563, 5.608, 19.753], [2.89, 3.783, 17.893], [5.68, 2.282, 19.508], [1.676, 2.157, 18.074], [0.765, 9.17, 21.892], [4.596, 7.426, 21.417], [5.798, 5.639, 19.776], [7.694, 9.103, 16.099], [3.111, 2.119, 19.724], [4.342, 11.014, 19.16], [0.356, 4.149, 17.656], [4.985, 5.231, 15.611], [0.765, 2.17, 21.891], [7.456, 2.173, 23.422], [8.512, 5.783, 19.635], [0.546, 9.056, 19.814], [9.76, 10.714, 19.296], [4.344, 3.894, 19.307], [2.2, 9.172, 23.423], [5.949, 7.508, 17.904], [7.124, 7.424, 21.613], [1.878, 10.922, 21.606], [1.873, 5.562, 17.968], [3.492, 1.855, 14.02], [5.441, 4.41, 17.532], [9.893, 5.676, 23.368], [9.657, 4.11, 19.298], [9.895, 9.173, 23.363], [8.601, 7.422, 22.996], [4.595, 3.93, 21.417], [9.848, 7.425, 21.407], [7.453, 5.674, 23.426], [3.346, 3.92, 23.001], [8.601, 10.923, 22.993], [6.012, 2.174, 21.901], [9.851, 10.925, 21.407], [3.347, 10.92, 22.999], [8.564, 9.003, 19.332], [7.112, 5.728, 18.093], [3.193, 0.937, 17.497], [4.582, 7.514, 19.362], [3.347, 7.42, 23.001], [6.013, 9.175, 21.9], [7.065, 9.372, 17.981], [8.149, 3.874, 17.986], [9.933, 9.789, 12.0], [8.566, 7.184, 15.458], [2.357, 10.983, 15.387], [0.719, 10.659, 17.935], [6.749, 2.278, 17.242], [1.746, 9.076, 18.03], [7.699, 10.088, 14.108], [4.661, 7.105, 14.599], [2.365, 8.904, 16.283], [8.416, 4.444, 11.706], [0.895, 7.382, 17.866], [10.274, 6.088, 15.315], [1.175, 9.568, 10.01], [10.161, 3.711, 15.341], [3.044, 3.192, 12.017], [4.737, 1.189, 12.029], [1.3, 3.586, 13.933], [5.473, 9.537, 13.467], [7.007, 5.884, 15.913], [9.649, 8.715, 14.32], [2.05, 7.255, 14.928], [5.68, 10.765, 17.607]]}, "notes_on_the_results": {"known_limit": "Where our DFT code holds a lanthanide's 4f shell in the core, it uses pslibrary's PAW files with an added f projector. That projector was set by agreement with VASP, so a repeat in VASP isn't wholly independent. "}, "run_times": ["melt and quench of 2 cells with the learned potential PET-MAD, 64 runs (164 atoms): 3,313 to 5,301 s each on 4 vCPUs (AMD EPYC, Intel Xeon).", "r²SCAN relaxation in our DFT code, 128 runs (164 atoms): 157 to 1,051 s each on 16 vCPUs (AMD EPYC, Intel Xeon).", "HSE06 single point in our DFT code, 4 runs (164 atoms): 526 to 1,251 s each on 16 vCPUs (AMD EPYC, Intel Xeon)."]}